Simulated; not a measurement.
{"formula": "Sr6BiAl(BO3)6", "space_group": "R-3", "property": "effective masses", "method": {"name": "r²SCAN without spin–orbit coupling or phonons, as the bare bands' conductivity masses, averaged over each edge's carriers at 300 K", "program": "The DFT code and BoltzTraP2 26.3.1"}, "notes": ["A carrier's mass is the harmonic mean over directions.", "The distance to the next band is the least at one k-point, among the states within 0.1 eV of the edge.", "Spin–orbit coupling on its heavy atoms can change the masses markedly.", "Coordinates of k are in the reciprocal axes of the conventional cell.", "The remaining notes are on the crystal's structure and ground state.", "With spin–orbit coupling a gap in r²SCAN is usually too narrow, so it needn't be nearer the real one than the gap without."], "caution": "Some of these results are doubtful; see the notes after them.", "structure": {"cell": {"a": 12.234, "c": 9.146}, "sites": [["Sr", "18f", 0.0419, 0.472, 0.3039], ["Bi", "3a", 0, 0, 0], ["Al", "3b", 0, 0, 0.5], ["B", "18f", 0.0572, 0.1914, 0.2471], ["O", "18f", 0.0073, 0.2619, 0.1965], ["O", "18f", 0.0322, 0.866, 0.1572], ["O", "18f", 0.0386, 0.1485, 0.3896]], "relaxed_in": "r²SCAN", "starting_structure": "a calculated one from the Materials Cloud three-dimensional crystals database, as copied in the data set Massive Atomic Diversity"}, "values": {"electron_mass_mₑ": 5.5, "electron_masses_by_direction_mₑ": {"in the ab plane": 6.0, "along c": 4.6}, "electron_density_of_states_mass_mₑ": 12, "effective_density_of_conduction_states_at_300_K_per_cm3": 1.1e+21, "conduction_bottom_at": "zone-boundary point k = (0.5, 0, 0.5)", "distance_to_the_next_conduction_band_eV": 0.0, "hole_mass_mₑ": 4.0, "hole_masses_by_direction_mₑ": {"in the ab plane": 13, "along c": 1.7}, "hole_density_of_states_mass_mₑ": 7.4, "effective_density_of_valence_states_at_300_K_per_cm3": 5e+20, "valence_top_at": "near k = (0, 1, 0.05)", "distance_to_the_next_valence_band_eV": 0.39}, "ground_state": {"method": "r²SCAN", "program": "dft", "energy_above_hull_meV_per_atom": 0, "magnetic_order": "none"}, "notes_on_the_results": {"notes": ["The remaining notes are on the crystal's structure and ground state.", "Without spin–orbit coupling, a wide gap in r²SCAN of an oxide of Bi is typically within about 10% of the measured edge of absorption."], "on_the_method": {"known_error": "We have no test on bands as narrow as its electrons' and holes', whose masses depend strongly on the functional, and whose real carriers often hop as small polarons."}}, "run_times": {"this_property": ["r²SCAN single point with band energies, 5 runs (32 atoms, 3×3×3 k-mesh): from 9 s (bands at 30 k-points) to 34 s (bands at 320 k-points) on 16 vCPUs (AMD EPYC), summing to 2.0 min.", "r²SCAN single point with band energies (32 atoms, 3×3×3 k-mesh, bands at 1 k-point): 6 s on 4 vCPUs (AMD EPYC).", "BoltzTraP2, band interpolation and Boltzmann transport (32 atoms, 6 bands, 384 irreducible k-points): 4 s on 4 vCPUs (Intel Xeon).", "Together these used 33 vCPU-minutes."]}}